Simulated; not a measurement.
{"formula": "CaNiFeO(PO4)2", "space_group": "Pnma", "property": "electric field gradients and quadrupole couplings", "method": {"name": "r²SCAN+U (U = 2.4 eV on Ni and 2.5 eV on Fe)", "program": "our DFT code", "known_error": "In our tests on 74 crystals, none a known magnet or with a U, 83 quadrupole couplings lay typically 10% from the measured ones, but small ones can be far off, and in four salts with nearly degenerate d orbitals Fe's Mössbauer splittings were mostly 1.6 to 3 times too large."}, "notes": ["The gradients are for atoms at rest. Vzz is the tensor's principal value of largest size. A coupling is the size of eQVzz/h, for the isotope's tabulated quadrupole moment Q (Stone, IAEA, INDC(NDS)-0833, 2021). A site's number counts its element's sites in the structure's order.", "The gradient at Ni is less sure than the known error says. In our repeats of gradients over 0.3 × 10²¹ V/m² that passed our other checks, our DFT code's and VASP's sizes differed by over a quarter at 17 of 48 sites of Ni and 12 of 44 of Ir, against 4% of all others.", "The remaining notes are on the crystal's structure and ground state.", "In our tests on oxides, the gap in r²SCAN with a U missed measured ones by 0.5 eV on average, and was about as often too wide as too narrow.", "r²SCAN+U can choose the wrong magnetic order, or give one to a crystal that really has none."], "caution": "Some of these results are doubtful; see the notes after them.", "structure": {"cell": {"a": 13.875, "b": 6.52, "c": 7.273}, "sites": [["Ca", "4c", 0.2141, 0.25, 0.1205], ["Ni", "4a", 0, 0, 0], ["Fe", "4c", 0.1172, 0.25, 0.6572], ["P", "4c", 0.3055, 0.25, 0.6078], ["P", "4c", 0.4356, 0.25, 0.1438], ["O", "4c", 0.0026, 0.25, 0.5211], ["O", "4c", 0.0575, 0.25, 0.8687], ["O", "4c", 0.2221, 0.25, 0.4622], ["O", "4c", 0.2445, 0.25, 0.7878], ["O", "4c", 0.496, 0.25, 0.3218], ["O", "8d", 0.1343, 0.5563, 0.0953], ["O", "8d", 0.1331, 0.5643, 0.6409]], "relaxed_in": "r²SCAN+U (U = 2.4 eV on Ni and 2.5 eV on Fe)", "starting_structure": "a calculated one from the Materials Project"}, "values": {"sites": {"Ca": {"Vzz_1e21_V_per_m2": -2.55, "asymmetry": 0.72, "isotope": "43Ca", "quadrupole_coupling_size_MHz": 2.51, "highest_NQR_line_MHz": 0.509}, "Ni": {"Vzz_1e21_V_per_m2": -3.85, "asymmetry": 0.37, "isotope": "61Ni", "quadrupole_coupling_size_MHz": 15.1, "highest_NQR_line_MHz": 7.71}, "Fe": {"Vzz_1e21_V_per_m2": 2.97, "asymmetry": 0.8}, "P1": {"Vzz_1e21_V_per_m2": 2.23, "asymmetry": 0.47}, "P2": {"Vzz_1e21_V_per_m2": 0.43, "asymmetry": 0.79}, "O1": {"Vzz_1e21_V_per_m2": 11.1, "asymmetry": 0.04, "Vzz_axis": "towards a neighbouring P", "isotope": "17O", "quadrupole_coupling_size_MHz": 6.86, "highest_NQR_line_MHz": 2.06}, "O2": {"Vzz_1e21_V_per_m2": 13.8, "asymmetry": 0.59, "Vzz_axis": "towards a neighbouring Fe", "isotope": "17O", "quadrupole_coupling_size_MHz": 8.57, "highest_NQR_line_MHz": 2.43}, "O3": {"Vzz_1e21_V_per_m2": -9.08, "asymmetry": 0.62, "Vzz_axis": "along b", "isotope": "17O", "quadrupole_coupling_size_MHz": 5.62, "highest_NQR_line_MHz": 1.58}, "O4": {"Vzz_1e21_V_per_m2": -8.23, "asymmetry": 0.65, "Vzz_axis": "along b", "isotope": "17O", "quadrupole_coupling_size_MHz": 5.1, "highest_NQR_line_MHz": 1.43}, "O5": {"Vzz_1e21_V_per_m2": 8.14, "asymmetry": 0.86, "Vzz_axis": "towards a neighbouring P", "isotope": "17O", "quadrupole_coupling_size_MHz": 5.04, "highest_NQR_line_MHz": 1.37}, "O6": {"Vzz_1e21_V_per_m2": 8.63, "asymmetry": 0.33, "Vzz_axis": "towards a neighbouring P", "isotope": "17O", "quadrupole_coupling_size_MHz": 5.34, "highest_NQR_line_MHz": 1.57}, "O7": {"Vzz_1e21_V_per_m2": 8.94, "asymmetry": 0.56, "Vzz_axis": "towards a neighbouring P", "isotope": "17O", "quadrupole_coupling_size_MHz": 5.53, "highest_NQR_line_MHz": 1.57}}}, "ground_state": {"method": "r²SCAN+U", "program": "our DFT code", "energy_above_hull_meV_per_atom": 45, "magnetic_order": "ferrimagnetic", "kind_of_order_is_decided_in_this_method": false}, "notes_on_the_results": {"notes": ["By Löwdin's projections, O1's p orbital along the axis of Vzz holds 1.55 electrons, and the two across it 1.80 each on average; O2's p orbital along the axis of Vzz holds 1.39 electrons, and the two across it 1.78 each on average; O3's p orbital along the axis of Vzz holds 1.82 electrons, and the two across it 1.63 each on average. These counts move charge from anions to cations, so they compare only between sites with like neighbours, and to about 0.03 electron. In our tests such counts followed large changes of a gradient, but not always those of about 10%.", "The gradients are those of the magnetic state, whose order, uneven filling of the orbitals or slight distortion can give a site a gradient or an asymmetry that the structure's symmetry forbids. Where it makes a site's atoms differ, the largest is given. Vzz runs from −3.85 to −3.50 at Ni. An NQR line leaves out the hyperfine field of that order, which would split it.", "Where the asymmetry is near 1, Vzz's sign and axis say little.", "The remaining notes are on the crystal's structure and ground state.", "The magnetic order is undecided, since the runs disagree on how the lowest states rank.", "In its magnetic order, a distortion shifts atoms by up to 0.03 Å, which is averaged out in the structure that is given.", "The electrons with a U may settle in several states, and this is the lowest that a search found in this cell."]}, "run_times": {"this_property": ["Our DFT code, r²SCAN+U single point with electric field gradients (56 atoms, 64 k-points, spin-polarised): 3.6 min on 16 vCPUs (Intel Xeon).", "Our DFT code, r²SCAN+U single point (56 atoms, 64 k-points, spin-polarised): 4.3 min on 16 vCPUs (Intel Xeon).", "Together these used 2.1 vCPU-hours."]}}